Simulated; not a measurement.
{"step": "CH2NH2* → CH2* + NH2*", "face": "γ-TiAl(110)", "about": "Part of a network of reactions for the thermal atomic layer deposition of TiAl on itself. The slab was cut from the crystal at rev-vdW-DF2's lattice (a = 2.808, c = 4.064 Å), and is 8.4 Å thick, with its lowest 57% of atoms held and Al outermost. Its indices are those of the usual four-atom cell, whose a is √2 times that one. In rev-vdW-DF2 it had the lowest surface energy, by only 1 to 3%, of 8 endings of 5 low-index faces that aren't polar, each in its smallest cell, at chemical potentials midway between those of the film's equilibria with its two neighbouring solids. In rev-vdW-DF2's tests of this slab with Cl, CO and an adatom, a finer k-mesh than the energies' moved an energy of adsorption by up to 0.02 eV (1.3%), a wider cell (where the site was the same) by 0.02 eV (1.4%), and more held layers by 0.09 eV (6.0%), where the percentages are of those energies' mean size. The film is taken to be this form of the crystal, though it may grow in another, or be amorphous. The clean slab has no moment in rev-vdW-DF2, but r²SCAN+rVV10 has a magnetic state that is 5 meV an atom lower, which isn't used.", "method": "Plane-wave PAW DFT in our DFT code. rev-vdW-DF2 made the structures and vibrations, from starts that learned potentials proposed, and r²SCAN+rVV10, optB88-vdW and RPBE are single points on those structures. optB88-vdW is close kin to rev-vdW-DF2, so their agreement shows little, and RPBE has no dispersion, so it binds large fragments too weakly. A star marks what is adsorbed. Each fragment is alone in its cell on a clean face, where a film that grows is crowded and rough. Energies are electronic, with no zero-point energy unless they say so. The slab is Al48Ti36, with its lowest 48 atoms held, in a cell of 1.37 nm² by 25 Å, with a dipole correction. Its k-mesh is 2×2 shifted for structures and 3×3 for energies, which are extrapolated from a Gaussian smearing of 0.2 eV. Each energy had a search for lower electronic states. rev-vdW-DF2's also tested for a magnet, and the other methods have spin only where it found one. Wavenumbers are with the slab held still, so by the reduced mass the stretch of a bond to one of its atoms is too low, by up to about half where that atom is much the lighter. Reactants and products are each at their lowest found, and apart, from runs that aren't among those timed here. Atoms count as bonded within 1.22 times the sum of their covalent radii plus 0.1 Å, and hollows of different stacking aren't told apart.", "search": "The learned potential PET-MAD began 18 scans and 40 guesses with the bonds half made, and refined the lowest, which it also tried at 24 other places. Another learned potential climbed from 32 copies of the lowest tops. DFT tried 1 of the lowest paths, and a lower one may exist. Moves between sites and conformers are taken to be faster than the step. One calculator jumped between all these structures, which is the likely cause of any warning on its trajectory's energy.", "known_errors": ["Against 15 barriers of small molecules on Ru, Rh, Ir and NiAl, derived from measurements (three are those of functionals that match molecular beams, one of them RPBE), the mean absolute error was 0.41 eV (46% of the mean size) in rev-vdW-DF2, 0.50 (55%) in r²SCAN+rVV10, 0.35 (39%) in optB88-vdW and 0.16 (18%) in RPBE. On average rev-vdW-DF2 put the 7 from the gas 0.56 eV (77%) too low, the 5 splittings on the surface 0.29 eV (31%) too low and the 3 recombinations 0.28 eV (22%) too high. In rev-vdW-DF2, 29 differences between them of over 0.2 eV (0.87 on average) were 58% off, and 86% had the right sign. So rev-vdW-DF2 missed our pass mark (0.2 eV and 25%, with differences under 50% off and 85% right in sign). RPBE met it. Trends between faces are barely tested. No measured case had a halogen, a precursor or a large ligand, or was on Mo or a silicide.", "A random 162 steps were searched again on PET-MAD alone, about three times as hard and from another seed. In rev-vdW-DF2 its top was over 0.1 eV lower (about 14% of a typical barrier) in 24, and that much higher in 11. Only 10 of the lower ones were converged saddles that lead to the products, and those were at most 0.5 eV lower.", "As a test of the program alone, VASP made r²SCAN+rVV10 single points on the same structures for 1099 steps of smaller fragments without spin. Its barriers differed from our DFT code's by a mean 0.004 eV (0.6% of their mean size), and by at most 0.03."], "outcome": "The top is a saddle that was converged on DFT's forces, with a negative curvature along its mode. DFT relaxations from its two sides gave the structures before and after it. Those could stop at 0.05 eV/Å, so either may be a shelf and no true minimum.", "top_above_the_reactants_eV": {"rev-vdW-DF2": 0.8, "r²SCAN+rVV10": 0.82, "optB88-vdW": 0.82, "RPBE": 0.99, "range": "0.19 eV, 22% of their mean size (0.02 eV without RPBE)"}, "reaction_energy_eV": {"rev-vdW-DF2": -1.13, "r²SCAN+rVV10": -1.23, "optB88-vdW": -1.11, "RPBE": -0.81, "range": "0.42 eV, 39% of their mean size (0.12 eV without RPBE)", "signs": "agree"}, "rates": {"about": "By transition-state theory, at kT/h over the highest in free energy of the top and the two sides, with no tunnelling, diffusion or count of equivalent paths. Where two fragments meet, a constant is per site, and is to be multiplied by both coverages. The adsorbate's atoms vibrate harmonically on a rigid slab, with imaginary modes and those under 50 cm⁻¹ raised to that, which understates the entropy of what is loosely bound.", "°C": [200, 300, 400], "forward": {"rev-vdW-DF2_zero_point_change_to_the_top_eV": -0.14, "rev-vdW-DF2_prefactor_over_the_top_at_300_°C_per_s": "8.8e+12", "log10_rate_constant_per_s": {"rev-vdW-DF2": [5.8, 7.1, 8.1], "r²SCAN+rVV10": [5.6, 7.0, 7.9], "optB88-vdW": [5.5, 6.9, 7.9], "RPBE": [3.7, 5.4, 6.6], "range": [2.1, 1.7, 1.5], "range_without_RPBE": [0.3, 0.2, 0.2]}}, "backward": {"rev-vdW-DF2_zero_point_change_to_the_top_eV": 0.01, "rev-vdW-DF2_prefactor_over_the_top_at_300_°C_per_s": "1.4e+13", "log10_rate_constant_per_s": {"rev-vdW-DF2": [-7.4, -3.8, -1.3], "r²SCAN+rVV10": [-8.7, -4.9, -2.2], "optB88-vdW": [-7.6, -3.9, -1.3], "RPBE": [-6.2, -2.8, -0.4], "range": [2.5, 2.1, 1.8], "range_without_RPBE": [1.3, 1.1, 0.9]}}}, "in_rev-vdW-DF2": {"apart": {"CH2NH2*": "C to 1 Al; N to 1 Al", "CH2*": "C to 2 Al and 2 Ti; H to 1 Ti", "NH2*": "N to 2 Al"}, "along_the_path": {"before": {"eV_against_the_top_on_the_structures_mesh": -0.24, "parting_C1–N4_Å": 1.55, "bonded": "C to 1 Al and 2 Ti; N to 1 Al"}, "top": {"eV_against_the_top_on_the_structures_mesh": 0.0, "parting_C1–N4_Å": 1.93, "bonded": "C to 1 Al and 2 Ti; N to 1 Al"}, "after": {"eV_against_the_top_on_the_structures_mesh": -2.03, "parting_C1–N4_Å": 2.93, "bonded": "C to 2 Al and 2 Ti; H to 1 Ti; N to 2 Al"}}, "at_the_top": {"bonds_to_the_slab_Å": {"C1–Al(s)": [2.26], "C1–Ti(s)": [2.35, 2.35], "N4–Al(s)": [1.89]}, "own_bonds_Å": {"C1–H2": 1.1, "C1–H3": 1.1, "N4–H5": 1.02, "N4–H6": 1.02}, "bader_charge_e": -1.19, "bader_charges_e": {"C1": -0.76, "H2": 0.03, "H3": 0.03, "N4": -1.22, "H5": 0.36, "H6": 0.36}, "work_function_eV": {"clean": 4.29, "with_it": 3.81}, "d_band_centre_of_the_bonded_atoms_when_clean_eV": 1.13, "largest_move_of_a_slab_atom_Å": 0.52, "wavenumbers_cm-1": "460i 126 193 234 324 336 489 592 718 733 993 1024 1214 1493 2888 2965 3361 3469", "structure_Å": "C1 0.00 0.00 0.85; H2 -0.44 -0.90 1.31; H3 -0.43 0.91 1.30; N4 1.53 0.00 2.02; H5 1.46 0.84 2.60; H6 1.45 -0.84 2.60; Ti(s) -0.15 -1.31 -1.09; Ti(s) -0.17 1.30 -1.10; Al(s) 2.18 0.00 0.25"}}, "run_times": ["a search for a fragment's poses with the learned potential PET-MAD (90 atoms): 555 s on 16 vCPUs (Intel Xeon).", "a search for a step's saddles with the learned potential PET-MAD (90 atoms): 1,055 s on 16 vCPUs (Intel Xeon).", "rev-vdW-DF2 search for a saddle and its ends in our DFT code, with the learned potential PET-MAD choosing the steps (90 atoms): 1,673 s on 16 vCPUs (Intel Xeon).", "rev-vdW-DF2 relaxation of a slab in our DFT code (84 atoms): 24 s on 16 vCPUs (AMD EPYC).", "rev-vdW-DF2 single point on a slab in our DFT code, with a search for lower electronic states, 3 runs (84 to 90 atoms): 22 to 303 s each on 16 vCPUs (AMD EPYC).", "r²SCAN+rVV10 single point on a slab in our DFT code, with a search for lower electronic states, 2 runs (84 to 90 atoms): 85 to 135 s each on 16 vCPUs (AMD EPYC).", "optB88-vdW single point on a slab in our DFT code, with a search for lower electronic states, 2 runs (84 to 90 atoms): 35 to 62 s each on 16 vCPUs (AMD EPYC).", "RPBE single point on a slab in our DFT code, with a search for lower electronic states, 2 runs (84 to 90 atoms): 26 to 33 s each on 16 vCPUs (AMD EPYC).", "searches for saddles and their ends with a learned potential, and not DFT (90 atoms): 30 s on one shared H100.", "rev-vdW-DF2 force constants of an adsorbate by finite differences in our DFT code (90 atoms): 660 s on 16 vCPUs (AMD EPYC)."]}